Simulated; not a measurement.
{"formula": "Ba2LuInSe5", "space_group": "Cmc2_1", "property": "band gap", "method": {"name": "HSE06, without phonons or spin–orbit coupling, but for the values that name the coupling", "program": "dft", "known_error": "In our tests on 150 semiconductors to which it gave 1 to 4 eV, HSE06 missed the measured gap by 0.3 eV on average, and was up to about 1 eV too narrow in ionic ones."}, "notes": ["The change that spin–orbit coupling makes to the gap is from HSE06 made self-consistent with it.", "In our tests on 16 gaps under 4 eV, HSE06 with the coupling was 0.2 eV narrower than measured on average, and it can be 1 eV narrower in an ionic crystal."], "structure": {"cell": {"a": 4.232, "b": 18.725, "c": 13.304}, "sites": [["Ba", "4a", 0, 0.1179, 0], ["Ba", "4a", 0, 0.1337, 0.3692], ["Lu", "4a", 0, 0.211, 0.664], ["In", "4a", 0, 0.4477, 0.2447], ["Se", "4a", 0, 0.052, 0.6304], ["Se", "4a", 0, 0.291, 0.0274], ["Se", "4a", 0, 0.3116, 0.31], ["Se", "4a", 0, 0.3547, 0.6816], ["Se", "4a", 0, 0.4949, 0.9159]], "relaxed_in": "r²SCAN+rVV10", "starting_structure": "a calculated one from the Open Quantum Materials Database"}, "values": {"band_gap_eV": 2.09, "gap_type": "direct", "valence_top_at": "Γ", "conduction_bottom_at": "Γ", "least_direct_gap_eV": 2.09, "band_gap_with_spin_orbit_eV": 1.96, "least_direct_gap_with_spin_orbit_eV": 1.96}, "ground_state": {"method": "r²SCAN+rVV10", "program": "dft", "energy_above_hull_meV_per_atom": 0, "band_gap_eV": 1.62, "magnetic_order": "none"}, "run_times": {"this_property": ["HSE06 single point with band energies (18 atoms, 20 k-points, bands at 2 k-points): 32 s on 32 vCPUs (AMD EPYC).", "HSE06 single point with band energies (18 atoms, 10 k-points, bands at 2 k-points): 31 s on 16 vCPUs (AMD EPYC).", "r²SCAN+SOC single point with band energies (18 atoms, 20 k-points, with a search for the band edges over many further k-points): 38 s on 16 vCPUs (AMD EPYC).", "HSE06+SOC single point (18 atoms, 10 k-points): 98 s on 32 vCPUs (AMD EPYC).", "r²SCAN single point, 2 runs (18 atoms): 23 s (20 k-points) and 54 s (80 k-points) on 4 vCPUs (AMD EPYC).", "r²SCAN single point with band energies (18 atoms, 20 k-points, bands at 48 k-points): 22 s on 16 vCPUs (AMD EPYC).", "r²SCAN single point with band energies (18 atoms, 20 k-points, bands at 4 k-points): 25 s on 4 vCPUs (AMD EPYC).", "Together these used 1.7 vCPU-hours."]}}